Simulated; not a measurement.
{"film": "amorphous In–W oxide (In:W = 5:1)", "defect": "one added H", "series": "Added H atoms in amorphous In–W oxide (In:W = 5:1), from site to site", "method": "Plane-wave PAW DFT in our DFT code, at the one k-point (¼, ¼, ¼) and at the film's own fixed lattice. r²SCAN found the structures, with the middle of a smooth cutoff at 330 eV in the searches and then at 540 eV. HSE06, DD-PBE0 and HISS are single points at those structures, at 510 eV. DD-PBE0 has 1/ε∞ = 0.258 of exact exchange, by the film's calculated ε∞, and HISS is a double range-separated hybrid. An even number of electrons was relaxed without spin, and then tested for a lower magnetic state in r²SCAN, but in the hybrids' single points only at saddles with a narrow gap, and where W has about a fifth or more of r²SCAN's highest filled level. \"HSE06, relaxed\" is no single point, but has each structure converged again in HSE06. At each charge DFT relaxed starting structures about the site, and for a full shell that stayed there a learned potential proposed more. The lowest form at the site was taken, which needn't be the lowest in the cell. Where hops were searched, it then settled, step by step, into any lower minimum that it reaches with its electrons kept, either over less than 0.2 eV or, if that minimum is no hop away, by a way no higher than its lowest hop. Values are for the settled form unless they say otherwise. No search was made for single electrons on one or two W ions, which r²SCAN may not hold. H was searched throughout one sphere, of radius 3.5 Å about an O, so its forms lie at different places. At +1 it's a hydroxyl. At −1 it was searched as H⁻ on metal, and separately as a hydroxyl beside two electrons that metals trap within 4.2 Å of the H, and a level takes the lower of those in each method unless it says otherwise. That second search mostly began by drawing two metals together as the O between them made way, or by making room for a lone pair on any Sn, Sb or Ge. It had no learned potential, hops or settling, so how fast its form arises is unknown, and charge 0 wasn't started from it. A hop moves an O or H by over 1.5 Å to another site, or changes what an H is bonded to. It keeps any trapped electrons at every minimum and saddle on its way, and in r²SCAN has a barrier back of at least 0.15 eV. Its barrier is r²SCAN's highest saddle over the start, with no zero-point energy or correction for images. Where it has several, those within 0.1 eV of that one were tested too, and some lower ones, as where its prefactor is large. Its rate adds the waiting time over any of them that lengthens the wait by a quarter or more in some method. An untested one may still be the slowest. A rate is along that one way, and counts no time in any minimum but the start. A hop's end may fall further. A single hop may be undone, so these aren't the activation energies of diffusion. Climbing-image nudged elastic bands (NEBs) ran towards the likeliest neighbouring minima. A saddle was sought at each hump, and any that converged was relaxed down both sides, until saddles, or NEBs with no hump, joined the two ends, or a few rounds had run. The lowest hops found are given, with each sort of end in turn. Rates are from harmonic transition-state theory with quantum modes and no thermal expansion, times Skodje and Truhlar's tunnelling factor for a parabolic barrier. A prefactor is one saddle's rate divided by exp(−barrier/kT), so it includes the zero-point energy, which the barrier leaves out. Every method's rate has r²SCAN's prefactor, in which any other mode within 15 cm⁻¹ of zero counts as 15. The modes are the whole cell's, at the lower cutoff. Structures and charges are r²SCAN's. A metal counts as bonded to O and to H within 2.65 and 2.45 Å for In and 2.55 and 2.25 Å for W. A bond to O is broken or made if it passes that by 0.15 Å on both sides. Coordinates are in Å from the O, the vacant site, the H or the middle of two H.", "film's_making": "The film is modelled by 6 cubic and periodic cells of 165 atoms, with no surface and no hydrogen of their own. They're fully oxidised (In at +3, W at +6), so no cation dopes them, and they have no carriers. A learned potential cooled each from a melt, at 30 K/ps from 1,900 to 700 K, at no pressure. Its cations began mixed at random, and cells so small can't show whether they would separate. r²SCAN relaxed the cells to zero pressure, though a cube keeps a shear stress, mostly of 1 to 2 GPa, and aged them: it put a vacancy (neutral, and +2) or a proton at each O, or a hydride beside each metal atom, relaxed, undid that and relaxed again, and kept forms that were over 0.04 eV lower with no O–O or metal–metal bond. A wider search can still find lower ones. A sputtered or ALD film isn't made so, and its structure may differ.", "known_errors": "A random sample of defects was repeated, across some tens of amorphous oxides of In or Sn with various other cations. At the same structures, 55 r²SCAN barriers differed in VASP by 0.04 eV (root mean square; 5% of their mean). Against the RPA at the same structures, 227 barriers differed by 14% of their mean in r²SCAN, 8% in HSE06, 7% in DD-PBE0 and 18% in HISS (root mean squares). On average r²SCAN's were 7% lower, and HISS's 7% higher. The following tests are of the same methods in amorphous In–Ga–Zn oxides, and not in this film. At 34 sites r²SCAN's search was repeated with twice the effort and another seed. Of their 50 lowest barriers, 37 stayed within 0.05 eV. The rest moved by a median of 24%, and three several-fold, mostly as the defect began in another form. At the full cutoff and with opposite finite differences, 12 hops' r²SCAN prefactors moved by 0.08 of a decade (root mean square; 20%), but the harmonic approximation itself wasn't tested. Converged again in cells eight times as large, in r²SCAN at the lower cutoff, 61 barriers moved by 0.10 eV (root mean square; 12% of their mean), and most where the defect rearranges the film widely. Nine more had saddles whose filled level lay over r²SCAN's conduction edge or within 0.3 eV of it, and at least four of those ionised. Even with their electrons kept at the defect, the nine fell by 25% on average (17% in HSE06 at those structures), and two by over 75%. ", "lab_check": "Nothing that this method gives for defects in this film has been checked against measurements. Against six measured amorphous oxides with Sn or Mg, HSE06's gaps were on average 31% too narrow, and HISS's and DD-PBE0's 12 and 15% off (root mean squares). What follows is of the same method in oxides of In, Ga and Zn alone. We found no measurement of single hops in a film, or of H⁻'s, so only H⁺'s long-range diffusion was tested. For H⁺ in crystalline In₂O₃, HSE06's diffusivity at 450 °C was 6 times the measured one, within our bar of 30 times, but its activation energy was 44% (0.21 eV) too high, which misses our bar of 25%. In amorphous InGaZnO₄, HSE06's diffusivity (a geometric mean of eight cells) was off from four measured ones by a factor of 12 (from the logarithms' root mean square), within the bar of 30, being about 12 times too low at 100 °C and 19 times too high at 400. Its activation energy was 54% (0.44 eV) over the slope through those four, which misses the bar of 25%, and the other methods' were 46 to 68% over. The search was widened after the first comparison, in which HSE06 had a factor of 14 and 61%. The four are from one study, by way of a later paper's figure, of films rich in H whose ratio we took to be 1:1:1, and don't lie on one line: deuterium's slope up to 200 °C is 0.89 eV, and H's from 300 °C is 1.29. In crystalline ZnO, where we set no bar as measured slopes disagree, HSE06's diffusivity at 300 °C was about 85 times two measured ones, which traps may lower. Models of films' anneals and transistors' drift that were built on like calculations have missed their tests against measurements.", "cell": {"atoms": "In50 W10 O105", "side_Å": 13.17, "film's_density_g/cm³": 6.73}, "site": "cell 6, site 91, an O that was chosen at random, apart from its cell's others", "charges": [{"charge": "+1", "start": {"hydrogen_is": "a hydroxyl", "hydrogen": [{"nearest_O_Å": 0.984, "next_O_Å": 1.92, "between_those_O_Å": 2.82, "nearest_O's_metals": "In at 2.22 Å (5 O), In at 2.29 Å (5 O), In at 2.31 Å (5 O)", "Bader_charge_e": 0.64}]}, "search": "13 relaxations at neighbouring places, 17 NEBs and 25 saddles, after pooling with another search in this cell", "hops": [{"hop": "the proton moves to another O", "saddles_on_the_way": 2, "H_moves_Å": [2.95], "film's_change": {"furthest_move": "O by 0.45 Å"}, "saddle": {"its_unstable_mode_moves_most": "H", "hydrogen": [{"nearest_O_Å": 1.007, "next_O_Å": 1.62, "between_those_O_Å": 2.55, "nearest_O's_metals": "W at 1.97 Å (5 O), In at 2.15 Å (5 O)", "Bader_charge_e": 0.63}], "atoms_within_3.5_Å_of_the_moving_H_xyz": "H 0.00 0.00 0.00; O -0.58 -0.03 0.82; O 0.75 0.82 -1.18; W -1.90 1.36 0.37; O -2.24 0.08 -1.15; In 0.94 -0.06 2.34; In -0.51 -0.08 -2.65; O 2.46 -0.62 1.03; In 2.73 0.24 -0.81; O 0.13 -2.05 -2.16; O 1.52 1.99 1.85; O -1.28 2.24 1.81; O -0.79 -3.12 0.63; O -1.70 2.76 -0.76; In 0.39 2.86 -1.77", "imaginary_wavenumber_cm⁻¹": 151}, "end": {"hydrogen_is": "a hydroxyl", "hydrogen": [{"nearest_O_Å": 0.995, "next_O_Å": 1.59, "between_those_O_Å": 2.57, "nearest_O's_metals": "In at 2.17 Å (5 O), In at 2.25 Å (6 O), In at 2.25 Å (6 O)", "Bader_charge_e": 0.62}]}, "end_over_the_start_eV": {"r²SCAN": 0.35, "HSE06": 0.3, "DD-PBE0": 0.31, "HISS": 0.31, "HSE06, relaxed": 0.3}, "barrier_eV": {"r²SCAN": 0.69, "HSE06": 0.67, "DD-PBE0": 0.68, "HISS": 0.74, "HSE06, relaxed": 0.67}, "barrier's_range_across_methods": {"eV": 0.07, "percent_of_their_mean": 10}, "zero-point_change_eV": -0.02, "rates": {"100 °C": {"prefactor_THz": 2.8, "log10_of_the_rate_per_second": {"r²SCAN": 3.1, "HSE06": 3.3, "DD-PBE0": 3.3, "HISS": 2.5, "HSE06, relaxed": 3.4}, "range_in_decades": 0.9, "H's_rate_over_D's": 1.4}, "250 °C": {"prefactor_THz": 2.4, "log10_of_the_rate_per_second": {"r²SCAN": 5.7, "HSE06": 5.9, "DD-PBE0": 5.8, "HISS": 5.3, "HSE06, relaxed": 5.9}, "range_in_decades": 0.7, "H's_rate_over_D's": 1.3}, "400 °C": {"prefactor_THz": 2.2, "log10_of_the_rate_per_second": {"r²SCAN": 7.2, "HSE06": 7.3, "DD-PBE0": 7.2, "HISS": 6.8, "HSE06, relaxed": 7.3}, "range_in_decades": 0.5, "H's_rate_over_D's": 1.3}}}, {"hop": "the proton moves to another O", "saddles_on_the_way": 2, "H_moves_Å": [2.43], "film's_change": {"furthest_move": "O by 0.66 Å", "move_over_0.5_Å": "1 O", "bonds_broken": "1 In–O"}, "saddle": {"its_unstable_mode_moves_most": "O", "hydrogen": [{"nearest_O_Å": 1.07, "next_O_Å": 1.48, "between_those_O_Å": 2.55, "nearest_O's_metals": "W at 1.97 Å (5 O), In at 2.13 Å (5 O)", "Bader_charge_e": 0.63}], "moving_O's_metals": "In at 2.12 Å (5 O), In at 2.18 Å (6 O)", "atoms_within_3.5_Å_of_the_moving_O_xyz": "O 0.00 0.00 0.00; H 0.75 0.72 -1.05; In -0.01 -1.91 -0.92; In 0.74 0.85 1.86; O 1.37 1.21 -1.78; In -1.88 2.35 -0.10; O -1.69 -2.61 0.27; O -0.85 2.46 1.74; O 2.27 1.97 0.95; In -2.08 -1.33 1.99; O -2.91 0.50 1.38; O 1.61 -1.65 -2.37; O -0.84 -0.04 3.28", "imaginary_wavenumber_cm⁻¹": 112}, "end": {"hydrogen_is": "a hydroxyl", "hydrogen": [{"nearest_O_Å": 0.984, "next_O_Å": 1.87, "between_those_O_Å": 2.85, "nearest_O's_metals": "In at 2.16 Å (5 O), In at 2.25 Å (6 O)", "Bader_charge_e": 0.61}]}, "end_over_the_start_eV": {"r²SCAN": 0.39, "HSE06": 0.38, "DD-PBE0": 0.39, "HISS": 0.42}, "barrier_eV": {"r²SCAN": 0.92, "HSE06": 1.07, "DD-PBE0": 1.09, "HISS": 1.31, "HSE06, relaxed": 1.05}, "barrier's_range_across_methods": {"eV": 0.39, "percent_of_their_mean": 36}, "zero-point_change_eV": -0.12, "rates": {"100 °C": {"prefactor_THz": 680.0, "log10_of_the_rate_per_second": {"r²SCAN": 2.4, "HSE06": 0.4, "DD-PBE0": 0.1, "HISS": -2.8, "HSE06, relaxed": 0.7}, "range_in_decades": 5.2, "H's_rate_over_D's": 1.8}, "250 °C": {"prefactor_THz": 300.0, "log10_of_the_rate_per_second": {"r²SCAN": 5.6, "HSE06": 4.2, "DD-PBE0": 4.0, "HISS": 1.9, "HSE06, relaxed": 4.4}, "range_in_decades": 3.7, "H's_rate_over_D's": 1.6}, "400 °C": {"prefactor_THz": 190.0, "log10_of_the_rate_per_second": {"r²SCAN": 7.4, "HSE06": 6.3, "DD-PBE0": 6.1, "HISS": 4.5, "HSE06, relaxed": 6.4}, "range_in_decades": 2.9, "H's_rate_over_D's": 1.4}}, "notes": ["At the end, relaxing in HSE06 led to another structure, with a move of 0.6 Å, so that has no value."]}, {"hop": "the proton moves to another O", "saddles_on_the_way": 2, "H_moves_Å": [4.23], "film's_change": {"furthest_move": "O by 0.28 Å"}, "saddle": {"its_unstable_mode_moves_most": "H", "hydrogen": [{"nearest_O_Å": 1.179, "next_O_Å": 1.3, "between_those_O_Å": 2.4, "nearest_O's_metals": "W at 1.93 Å (5 O), In at 2.16 Å (5 O)", "Bader_charge_e": 0.6}], "atoms_within_3.5_Å_of_the_moving_H_xyz": "H 0.00 0.00 0.00; O -0.01 -0.37 -1.12; O 0.61 0.12 1.15; In 2.00 -0.54 -0.35; O -0.25 2.10 -0.85; W -0.87 1.01 -2.16; In -0.68 -1.06 2.41; O -1.58 -2.33 0.98; O 2.54 1.53 -0.68; O -2.55 0.96 -1.62; O -2.32 0.56 2.18; In 1.05 1.76 2.66; In -3.32 0.72 0.33; O 2.25 -2.57 0.41", "imaginary_wavenumber_cm⁻¹": 1010}, "end": {"hydrogen_is": "a hydroxyl", "hydrogen": [{"nearest_O_Å": 1.011, "next_O_Å": 1.58, "between_those_O_Å": 2.58, "nearest_O's_metals": "In at 2.17 Å (5 O), In at 2.23 Å (6 O), In at 2.41 Å (5 O)", "Bader_charge_e": 0.62}]}, "end_over_the_start_eV": {"r²SCAN": 0.12, "HSE06": 0.06, "DD-PBE0": 0.06, "HISS": 0.07, "HSE06, relaxed": 0.07}, "barrier_eV": {"r²SCAN": 1.2, "HSE06": 1.25, "DD-PBE0": 1.26, "HISS": 1.39, "HSE06, relaxed": 1.25}, "barrier's_range_across_methods": {"eV": 0.19, "percent_of_their_mean": 15}, "zero-point_change_eV": -0.11, "rates": {"100 °C": {"prefactor_THz": 150.0, "log10_of_the_rate_per_second": {"r²SCAN": -2.1, "HSE06": -2.6, "DD-PBE0": -2.8, "HISS": -4.6, "HSE06, relaxed": -2.6}, "range_in_decades": 2.6, "H's_rate_over_D's": 4.6}, "250 °C": {"prefactor_THz": 42.0, "log10_of_the_rate_per_second": {"r²SCAN": 2.0, "HSE06": 1.6, "DD-PBE0": 1.5, "HISS": 0.2, "HSE06, relaxed": 1.6}, "range_in_decades": 1.8, "H's_rate_over_D's": 2.8}, "400 °C": {"prefactor_THz": 23.0, "log10_of_the_rate_per_second": {"r²SCAN": 4.3, "HSE06": 4.0, "DD-PBE0": 3.9, "HISS": 2.9, "HSE06, relaxed": 4.0}, "range_in_decades": 1.4, "H's_rate_over_D's": 2.3}}}, {"hop": "the proton moves to another O", "saddles_on_the_way": 2, "at_the_highest": "H turns on its O", "H_moves_Å": [3.11], "film's_change": {"furthest_move": "O by 0.52 Å", "move_over_0.5_Å": "1 O", "bonds_broken": "1 In–O", "bonds_made": "1 In–O"}, "saddle": {"its_unstable_mode_moves_most": "H", "hydrogen": [{"nearest_O_Å": 0.971, "next_O_Å": 1.94, "between_those_O_Å": 2.78, "nearest_O's_metals": "In at 2.11 Å (5 O), In at 2.15 Å (5 O)", "Bader_charge_e": 0.54}], "atoms_within_3.5_Å_of_the_moving_H_xyz": "H 0.00 0.00 0.00; O 0.47 0.25 -0.81; O -0.20 -1.42 1.30; In -1.99 -0.27 1.03; In 2.21 -0.48 0.14; In -0.48 -1.04 -2.26; O -2.05 -1.40 -0.78; O 2.23 1.17 1.53; O 0.58 -2.79 -1.47; O -1.86 1.36 2.28; In -0.99 -3.11 0.05; O 0.14 3.39 -0.42", "imaginary_wavenumber_cm⁻¹": 302}, "end": {"hydrogen_is": "a hydroxyl", "hydrogen": [{"nearest_O_Å": 0.979, "next_O_Å": 1.77, "between_those_O_Å": 2.63, "nearest_O's_metals": "In at 2.19 Å (6 O), In at 2.24 Å (5 O), In at 2.37 Å (6 O)", "Bader_charge_e": 0.56}]}, "end_over_the_start_eV": {"r²SCAN": 1.05, "HSE06": 0.99, "DD-PBE0": 0.99, "HISS": 0.95, "HSE06, relaxed": 0.99}, "barrier_eV": {"r²SCAN": 1.37, "HSE06": 1.33, "DD-PBE0": 1.32, "HISS": 1.29, "HSE06, relaxed": 1.34}, "barrier's_range_across_methods": {"eV": 0.08, "percent_of_their_mean": 6}, "zero-point_change_eV": 0.0, "rates": {"100 °C": {"prefactor_THz": 16.0, "log10_of_the_rate_per_second": {"r²SCAN": -5.3, "HSE06": -4.8, "DD-PBE0": -4.7, "HISS": -4.2, "HSE06, relaxed": -4.9}, "range_in_decades": 1.0, "H's_rate_over_D's": 1.2}, "250 °C": {"prefactor_THz": 18.0, "log10_of_the_rate_per_second": {"r²SCAN": 0.1, "HSE06": 0.4, "DD-PBE0": 0.5, "HISS": 0.8, "HSE06, relaxed": 0.3}, "range_in_decades": 0.7, "H's_rate_over_D's": 1.2}, "400 °C": {"prefactor_THz": 20.0, "log10_of_the_rate_per_second": {"r²SCAN": 3.0, "HSE06": 3.3, "DD-PBE0": 3.4, "HISS": 3.6, "HSE06, relaxed": 3.2}, "range_in_decades": 0.6, "H's_rate_over_D's": 1.2}}}]}, {"charge": "−1", "start": {"hydrogen_is": "H on metal", "hydrogen": [{"nearest_O_Å": 2.574, "its_metals": "In at 1.82 Å (4 O), In at 1.97 Å (4 O)", "Bader_charge_e": -0.4}]}, "search": "22 relaxations at neighbouring places, 15 NEBs and 26 saddles", "ionising": "It can give electrons to the conduction band, as it becomes a hydroxyl. In r²SCAN the lowest such way found has its top 1.39 eV over the start. That is only an upper bound, and has no rate, since the band lies well over its true edge at this k-point.", "hops": [{"hop": "from H on metal to a hydroxyl", "saddles_on_the_way": 2, "H_moves_Å": [2.28], "film's_change": {"furthest_move": "O by 0.70 Å", "move_over_0.5_Å": "1 O", "bonds_broken": "1 In–O", "bonds_made": "1 In–O"}, "saddle": {"its_unstable_mode_moves_most": "O", "hydrogen": [{"nearest_O_Å": 1.649, "its_metals": "In at 1.78 Å (3 O)", "Bader_charge_e": -0.09}], "moving_O's_metals": "In at 2.04 Å (5 O), In at 2.06 Å (5 O)", "atoms_within_3.5_Å_of_the_moving_O_xyz": "O 0.00 0.00 0.00; H 1.50 -0.40 0.55; In -0.80 -0.72 1.73; In 0.25 -1.67 -1.18; O -1.28 -2.42 0.18; O 1.17 2.62 0.63; O -1.29 -1.25 -2.59; O 2.03 0.67 -2.40; O -0.40 2.85 -1.52; In -2.23 1.93 -1.64; In 2.98 -1.12 1.23; O -0.76 0.76 3.29", "imaginary_wavenumber_cm⁻¹": 282}, "end": {"hydrogen_is": "a hydroxyl", "hydrogen": [{"nearest_O_Å": 0.98, "next_O_Å": 1.85, "between_those_O_Å": 2.82, "nearest_O's_metals": "In at 2.17 Å (5 O), In at 2.30 Å (5 O)", "Bader_charge_e": 0.61}], "trapped_electrons": {"of_the_highest_filled_level": "In with 3 O has 30% (and gains 0.84 e), In with 5 O has 9% (and gains 0.22 e)", "closest_of_those_metals": "In–In at 3.18 Å, against 3.46 in the perfect film"}}, "end_over_the_start_eV": {"r²SCAN": -1.06, "HSE06": -1.2, "DD-PBE0": -1.19, "HISS": -1.08, "HSE06, relaxed": -1.22}, "barrier_eV": {"r²SCAN": 0.5, "HSE06": 0.34, "DD-PBE0": 0.34, "HISS": 0.37, "HSE06, relaxed": 0.32}, "barrier's_range_across_methods": {"eV": 0.18, "percent_of_their_mean": 49}, "zero-point_change_eV": 0.02, "rates": {"100 °C": {"prefactor_THz": 0.61, "log10_of_the_rate_per_second": {"r²SCAN": 5.0, "HSE06": 7.2, "DD-PBE0": 7.2, "HISS": 6.8, "HSE06, relaxed": 7.5}, "range_in_decades": 2.5, "H's_rate_over_D's": 1.3}, "250 °C": {"prefactor_THz": 0.62, "log10_of_the_rate_per_second": {"r²SCAN": 7.0, "HSE06": 8.5, "DD-PBE0": 8.5, "HISS": 8.3, "HSE06, relaxed": 8.7}, "range_in_decades": 1.7, "H's_rate_over_D's": 1.2}, "400 °C": {"prefactor_THz": 0.61, "log10_of_the_rate_per_second": {"r²SCAN": 8.0, "HSE06": 9.3, "DD-PBE0": 9.2, "HISS": 9.0, "HSE06, relaxed": 9.4}, "range_in_decades": 1.4, "H's_rate_over_D's": 1.1}}}, {"hop": "H moves among the metals", "saddles_on_the_way": 2, "H_moves_Å": [1.73], "film's_change": {"furthest_move": "O by 2.01 Å", "move_over_0.5_Å": "5 O and 2 In", "bonds_broken": "3 In–O", "bonds_made": "5 In–O"}, "saddle": {"its_unstable_mode_moves_most": "H", "hydrogen": [{"nearest_O_Å": 2.268, "its_metals": "In at 1.70 Å (3 O)", "Bader_charge_e": -0.26}], "atoms_within_3.5_Å_of_the_moving_H_xyz": "H 0.00 0.00 0.00; In 0.28 -1.06 1.30; O -2.21 -0.22 0.44; O 0.88 -1.48 -1.71; O -0.64 0.67 -2.43; O 1.71 2.13 0.88; O 0.46 0.54 2.79; O 2.43 -1.02 1.17; W 0.95 -0.03 -2.75; In -2.42 -1.60 -1.03; O -1.57 2.67 0.68; O 2.15 1.17 -2.11; In 0.03 2.60 2.01", "imaginary_wavenumber_cm⁻¹": 141}, "end": {"hydrogen_is": "H on metal", "hydrogen": [{"nearest_O_Å": 2.521, "its_metals": "In at 1.78 Å (4 O)", "Bader_charge_e": -0.38}]}, "end_over_the_start_eV": {"r²SCAN": 0.85, "HSE06": 0.7, "DD-PBE0": 0.69, "HISS": 0.66, "HSE06, relaxed": 0.7}, "barrier_eV": {"r²SCAN": 1.01, "HSE06": 0.83, "DD-PBE0": 0.82, "HISS": 0.8, "HSE06, relaxed": 0.83}, "barrier's_range_across_methods": {"eV": 0.21, "percent_of_their_mean": 25}, "zero-point_change_eV": 0.05, "rates": {"100 °C": {"prefactor_THz": 0.44, "log10_of_the_rate_per_second": {"r²SCAN": -2.0, "HSE06": 0.4, "DD-PBE0": 0.6, "HISS": 0.9, "HSE06, relaxed": 0.4}, "range_in_decades": 2.9, "H's_rate_over_D's": 1.0}, "250 °C": {"prefactor_THz": 0.63, "log10_of_the_rate_per_second": {"r²SCAN": 2.1, "HSE06": 3.8, "DD-PBE0": 3.9, "HISS": 4.1, "HSE06, relaxed": 3.8}, "range_in_decades": 2.0, "H's_rate_over_D's": 1.0}, "400 °C": {"prefactor_THz": 0.74, "log10_of_the_rate_per_second": {"r²SCAN": 4.3, "HSE06": 5.7, "DD-PBE0": 5.7, "HISS": 5.9, "HSE06, relaxed": 5.6}, "range_in_decades": 1.6, "H's_rate_over_D's": 1.0}}}]}], "note_on_the_runs": "A run of rough relaxations has up to four, with the time of all and the steps of the longest.", "run_times": ["rough r²SCAN relaxations of a search, in our DFT code, 10 runs (166 atoms): 188 to 1,669 s each on 4 vCPUs (AMD EPYC, Intel Xeon).", "rough r²SCAN bands, with their saddles and descents, in our DFT code, 32 runs (166 atoms): 228 to 9,072 s each on 4 vCPUs (AMD EPYC, Intel Xeon).", "r²SCAN saddle search and single point, in our DFT code, 7 runs (166 atoms): 314 to 1,892 s each on 8 vCPUs (AMD EPYC, Intel Xeon).", "a rough r²SCAN saddle and its descents, in our DFT code (166 atoms): 499 s on 4 vCPUs (Intel Xeon).", "single points in HSE06, DD-PBE0, HISS, with the search for lower states, in our DFT code, 12 runs (166 atoms): 44 to 63 s each on one H100.", "HSE06 saddle search and single point, in our DFT code, 6 runs (166 atoms): 35 to 46 s each on one H100.", "r²SCAN relaxation and single point, in our DFT code, 6 runs (166 atoms): 262 to 1,707 s each on 8 vCPUs (AMD EPYC, Intel Xeon).", "HSE06 relaxation and single point, in our DFT code, 6 runs (166 atoms): 25 to 42 s each on one H100.", "the whole cell's rough r²SCAN force constants, by finite differences, in our DFT code, 5 runs (166 atoms): 3,678 to 5,615 s each on 16 vCPUs (AMD EPYC, Intel Xeon).", "the whole cell's rough r²SCAN force constants, by finite differences, in our DFT code, 4 runs (166 atoms): 187 to 268 s each on one H100.", "single points in r²SCAN, HSE06, DD-PBE0, HISS, with the search for lower states, in our DFT code, 2 runs (166 atoms): 65 to 66 s each on one H100."]}